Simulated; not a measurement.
{"formula": "LiTaO3", "space_group": "R-3c", "property": "relaxed structure and formation energy", "method": {"name": "r²SCAN", "program": "our DFT code", "known_error": "On oxides and halides in our tests, it missed measured formation enthalpies by 0.07 eV per atom and volumes by 1% on average. Its competing phases and elements may have used any of our builds. Put on one zero, their energies agreed within 0.13 meV per atom in nine of ten, but about one magnetic run in fifty ended in another state."}, "notes": ["The values with spin–orbit coupling rest on a further run, with no atom moved. All the others leave it out.", "The hull is built from a list of measured and predicted phases of these elements, in the same method. Most of those were relaxed by a learned potential and then loosely by DFT, which in a few left the potential's cell as it was.", "In our tests the cohesive energies of 22 transition metals missed by 0.4 eV per atom on average, and a compound carries its elements' errors in proportion.", "The formation energy is relative to bcc Li, bcc Ta and O₂ molecules.", "In a wide-gap oxide of Ti, V, Nb, Ta, Mo or W, the gap in r²SCAN is typically 0 to 15% below the measured edge of absorption, by our tests."], "caution": "Some of these results are doubtful; see the notes after them.", "structure": {"cell": {"a": 5.181, "c": 13.685}, "sites": [["Li", "6a", 0, 0, 0.25], ["Ta", "6b", 0, 0, 0], ["O", "18e", 0.379, 0, 0.25]], "relaxed_in": "r²SCAN", "before_relaxation": {"source": "a calculated one from the Open Quantum Materials Database", "space_group": "R-3c", "cell": {"a": 5.184, "c": 13.641}, "sites": [["Li", "6a", 0, 0, 0.25], ["Ta", "6b", 0, 0, 0], ["O", "18e", 0.3758, 0, 0.25]]}}, "values": {"formation_energy_eV_per_atom": -2.929, "energy_above_hull_meV_per_atom": 17, "cohesive_energy_eV_per_atom": 6.54, "band_gap_eV": 3.78, "gap_is_direct": false, "least_direct_gap_eV": 3.84, "density_g_per_cm3": 7.39, "volume_Å3_per_atom": 10.6, "magnetic_order": "none", "formation_energy_with_spin_orbit_eV_per_atom": -2.926, "band_gap_with_spin_orbit_eV": 3.69, "least_direct_gap_with_spin_orbit_eV": 3.69, "dimensions_of_bonding": 3, "is_polar": false, "nearest_neighbours_Å": {"Li–O": 1.96, "Ta–O": 1.98}, "neighbours": {"Li": "9 O (3 at 1.96 and 6 at 2.80 Å) [3 more O at 3.22 Å]", "Ta": "6 O at 1.98 Å [TaO₆ octahedron]", "O": "3 Li (1 at 1.96 and 2 at 2.80 Å) and 2 Ta at 1.98 Å"}, "shortest_distances_of_other_pairs_Å": {"Li–Ta": 3.2, "Li–Li": 3.76, "Ta–Ta": 3.76}, "lowest_mixture_of_other_formulas": [{"formula": "LiTa3O8", "space_group": "C2/c", "share_of_atoms": 0.6, "formation_energy_eV_per_atom": -3.04, "structure_is_from": "the Materials Project"}, {"formula": "Li3TaO4", "space_group": "C2/c", "share_of_atoms": 0.4, "formation_energy_eV_per_atom": -2.71, "structure_is_from": "the Materials Project"}], "energy_above_that_mixture_meV_per_atom": -21}, "measured": ["Measured on LiTaO3 (R3c): band gap 4.8 eV.", "Measured on LiTaO3 (R3c): band gap 4.53 eV (powder, diffuse reflectance).", "Measured on LiTaO3 (R3c): band gap 4.64 eV (optical absorption edge).", "Measured on LiTaO3 (R3c): density 7.454 g/cm³.", "Measured on LiTaO3 (3m, R3c): density 7.45 g/cm³ (single crystal).", "Measured on LiTaO3 (hexagonal, R3c): formation enthalpy -1419.2 kJ/mol (298 K).", "Measured on LiTaO3 (R3c): smallest direct gap 4.9 eV (298 K).", "Measured on LiTaO3 (R3c): volume 10.56 Å³/atom (diffraction).", "Measured on LiTaO3 (R3c): volume 10.57 Å³/atom (293 K, diffraction)."], "repeats": [{"of": "relaxation and ground state", "report": ["VASP relaxed LiTaO₃ again in r²SCAN, from our DFT code's structure but with its own starting spins, with VASP's own PAW files and energies of the elements. Our DFT code's values are in brackets.", "It has space group R-3c, with a = 5.184 Å (5.181 Å), c = 13.684 Å (13.685 Å), and no atom shifted by more than 0.001 Å within the cell.", "Formation energy: −2.936 eV per atom (−2.929).", "Volume: 10.61 Å³ per atom (10.60).", "Gap: 3.77 eV (3.78)."], "run_times": {"this_calculation": ["The learned potential PET-OMat, finite-difference Hessian to precondition DFT's relaxation (10 atoms): 10 s on 4 vCPUs (AMD EPYC)."]}}], "notes_on_the_results": {"notes": ["A learned potential took the relaxation's first steps, and DFT finished it. Its relaxation looked for no distortion of lower symmetry, except any that an order of spins or orbitals brings. A separate calculation of its harmonic phonons, in the same method, gave an imaginary mode. That may mean that the crystal would distort at 0 K. These values are for the structure as given.", "Through its 9 O, Li shares faces with 2 Ta, edges with 6 Li and 6 Ta, and corners with 6 Li. Through its 6 O, Ta shares faces with 2 Li, edges with 6 Li, and corners with 6 Ta (Ta–O–Ta 143°).", "The crystal lies 17 meV per atom above another structure of this formula, a measured one (COD 2101846) in space group R3c. That structure has a formation energy of −2.946 eV per atom and 10.5 Å³ per atom, and is listed with 10 atoms in its primitive cell. On its own mesh of k-points, that structure's gap is 4.4 eV in r²SCAN.", "No moments survive from a start with parallel spins.", "The band gap is indirect, from a point near k = (0.15, 0.15, 0) to the zone-boundary point k = (0, 0.5, 1). The least direct gap lies at Γ. Here k is in the reciprocal axes of the conventional cell."]}, "run_times": {"relaxation_and_ground_state": ["The learned potential PET-MAD, first guess at the structure, which DFT may not use (10 atoms): 10 s on 4 vCPUs (Intel Xeon).", "Our DFT code, r²SCAN single point, 3 runs (10 atoms): from 5 s (7×7×7 k-mesh) to 8 s (108 k-points, spin-polarised) on 4 vCPUs (AMD EPYC), summing to 18 s.", "Our DFT code, r²SCAN relaxation (10 atoms, 108 k-points, 5 steps): 7 s on 4 vCPUs (AMD EPYC).", "Our DFT code, r²SCAN single point with band energies, 3 runs (10 atoms, 108 k-points): from 4 s (bands at 27 k-points) to 7 s (bands at 67 k-points) on 4 vCPUs (AMD EPYC), summing to 16 s.", "Our DFT code, r²SCAN+SOC single point with band energies (10 atoms, 4×4×4 k-mesh, bands at 9 k-points): 8 s on 4 vCPUs (AMD EPYC).", "Together these used 3.9 vCPU-minutes."]}}